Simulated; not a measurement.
{"formula": "Sr3FeRhO7", "space_group": "I4mm", "property": "orbital make-up of the electronic states", "method": {"name": "r²SCAN+U (U = 2.5 eV on Fe), with Löwdin's projections of the states", "program": "our DFT code", "known_error": "In our tests on eleven compounds of Cr to Ni, VASP's U, which acts on other orbitals than our DFT code's, gave the d states 1 to 9 points more of the valence edge, in one made the lowest empty state another band's, and moved the d states' centre up by up to 0.4 eV and the anion's p down by up to 0.6 in the five where those were compared, while another choice of orbitals often changes a share by 10 to 60% of itself."}, "notes": ["Our DFT code projects the states on free atoms' orbitals, made orthogonal by Löwdin's method, and our own script averages over energy, so counts and shares are approximate.", "A shell's centre is the mean energy of the middle 80% of its filled states, over all its element's atoms, and its marks are the means around their 10% and 90% points. Its count includes its share of the bonds, so a formally empty shell has one too.", "What a shell has below the lowest energy that is counted, as in the 2s bands of N, O and F, is left out, so its count can be short.", "Energies are from the Fermi level, and states are counted down to −12 eV. A shell may have gaps between its marks, so its centre is a mean and needn't be a level. Weight in a distant band can pull a mark far out, and the centre too.", "The U lowers the filled states of the shell that it acts on and raises the empty ones, so these figures depend on its size.", "Densities of states are of both spins, and are converged to about 5%, except beside narrow peaks and in dips. Those at the Fermi level are averaged over about 0.1 eV, so beside a steep edge they take in its tail.", "The rest of the states lies in shells that aren't named, such as most elements' outer s, or in no orbital, as between the atoms. Most metals' empty p shells aren't projected on, so their neighbours' counts and shares take in part of that weight.", "The empty d shell of Sr is projected on for the shares, and not for the counts.", "The d shell of Sr is wide enough to take in part of the neighbours' states, so its weight at the Fermi level can be too high.", "The remaining notes are on the crystal's structure and ground state.", "r²SCAN+U can choose the wrong magnetic order, or give one to a crystal that really has none."], "caution": "The crystal's structure or ground state is in some doubt; see the notes after the results.", "values": {"filled_shells": {"Fe 3d": {"electrons_per_atom": 5.6, "centre_eV": -6.05, "lower_mark_eV": -7.4, "upper_mark_eV": -2.3}, "Rh 4d": {"electrons_per_atom": 6.8, "centre_eV": -4.17, "lower_mark_eV": -7.1, "upper_mark_eV": -0.5}, "O 2p": {"electrons_per_atom": 5.1, "centre_eV": -2.85, "lower_mark_eV": -6.0, "upper_mark_eV": -1.0}}, "states_at_the_fermi_level_per_eV_per_atom": 0.21, "mean_states_per_eV_per_atom_in_ranges_from_the_fermi_level": {"−1.5 to 0 eV": 0.56, "−0.3 to 0 eV": 0.25, "0 to 0.3 eV": 0.24, "0 to 1.5 eV": 0.16}, "shares_at_the_fermi_level_percent": {"O 2p": 50, "Rh 4d": 38, "Fe 3d": 5, "Sr 4d": 3, "the rest": 4}, "states_at_the_fermi_level_per_eV_per_atom_of_its_element": {"Sr 4d": 0.023, "Fe 3d": 0.13, "Rh 4d": 0.97, "O 2p": 0.18}}, "structure": {"cell": {"a": 3.863, "c": 20.643}, "sites": [["Sr", "2a", 0, 0, 0], ["Sr", "2a", 0, 0, 0.1782], ["Sr", "2a", 0, 0, 0.3703], ["Fe", "2a", 0, 0, 0.5841], ["Rh", "2a", 0, 0, 0.7803], ["O", "2a", 0, 0, 0.4884], ["O", "2a", 0, 0, 0.6839], ["O", "2a", 0, 0, 0.8792], ["O", "4b", 0, 0.5, 0.0871], ["O", "4b", 0, 0.5, 0.2811]], "relaxed_in": "r²SCAN+U (U = 2.5 eV on Fe)", "starting_structure": "a calculated one, made by putting other elements into a structure from the Materials Project or the Crystallography Open Database and relaxing it with the learned potential PET-OMat"}, "ground_state": {"method": "r²SCAN+U", "program": "our DFT code", "energy_above_hull_meV_per_atom": 21, "magnetic_order": "antiferromagnetic", "kind_of_order_is_decided_in_this_method": false}, "notes_on_the_results": {"notes": ["Within 1.5 eV of the Fermi level the density of states, per eV and atom and averaged over about 0.1 eV, is highest (0.92) at the lower end of that range. Within 1.5 eV of the Fermi level it is lowest (0.074) at +0.85 eV.", "The remaining notes are on the crystal's structure and ground state.", "The magnetic order is undecided, since the lowest states are too close to rank with confidence.", "The electrons with a U may settle in several states, and this is the lowest that a search found in this cell.", "The crystal comes out as a metal with its U, which suits insulators: a U favours moments, and an order of charges or orbitals that would open a gap can be missed.", "The ground state leaves out spin–orbit coupling, which is strong on Rh, and can change or remove the moments, and with them the order and any gap."]}, "run_times": {"this_property": ["Our DFT code, r²SCAN+U single point with density of states, 2 runs (24 atoms, 243 k-points, 1,156-point k-mesh for the density of states, spin-polarised): 2.0 to 2.2 min each on 16 vCPUs (AMD EPYC).", "Of these, the runs added for the analysis of the shells (methods run: r²SCAN+U) used 32 vCPU-minutes.", "Of these, the runs added for the analysis of the Fermi level (methods run: r²SCAN+U) used 35 vCPU-minutes.", "A calculation may also rest on runs that weren't added for it."]}}